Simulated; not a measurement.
{"formula": "PtO2", "space_group": "R-3m", "property": "refractive index and optical absorption", "method": {"name": "r²SCAN+rVV10 by independent particles, moved to HSE06's gap, without excitons, local fields, phonons or spin–orbit coupling", "program": "dft", "known_error": "In our tests on 54 crystals with direct gaps over 1.2 eV, it missed the refractive index measured below the gap by 3% on average, while Abbe numbers were about a quarter too high, and absorption near the edge was often only half the measured."}, "notes": ["Local fields would lower the index and the absorption most for light polarised perpendicular to its layers. In our tests on four layered semiconductors, that index less the one within the layers was 0.2 to 0.6 too high, so a large birefringence may be half the real one, and a small one many times too small or of the wrong sign. If p, d or f levels of Pt form a band edge, spin–orbit coupling mixes them, which can brighten a weak or forbidden transition, though not one that parity forbids.", "If this gap lies between the filled and the empty d levels of Pt, excitations within that shell can absorb light far below it.", "The onsets share the error of HSE06's gap. We have no test on such crystals, and in our tests on nine compounds of Pd, Pt or Ir without moments, none an oxide, fluoride or chloride, HSE06 missed the measured gap by 0.3 eV on average, either way.", "Coordinates of k are in the reciprocal axes of the conventional cell.", "The remaining notes are on the crystal's structure and ground state.", "In our tests on compounds of Rh, Ir, Pd, Pt or Au with oxygen or a halogen, the gap in r²SCAN+rVV10 was typically 30 to 50% narrower than HSE06's, which may itself be too wide."], "caution": "Some of these results are doubtful; see the notes after them.", "values": {"refractive_index_at_long_wavelengths": 2.64, "electronic_permittivity": 6.95, "refractive_index_at_589_nm": 2.78, "refractive_index_at_589_nm_by_polarisation": {"across c": 3.0, "along c": 2.28}, "birefringence_at_long_wavelengths": 0.631, "birefringence_at_589_nm": 0.716, "abbe_number": 15, "onset_of_direct_absorption_at_1_per_μm_eV": 3.65, "onset_above_band_gap_eV": 0.6, "onset_of_direct_absorption_at_10_per_μm_eV": 3.82, "direct_absorption_at_589_nm_per_μm": 0, "efficiency_of_an_ideal_solar_cell_0.5_μm_thick_by_direct_absorption_percent": 0.6}, "structure": {"cell": {"a": 3.118, "c": 24.758}, "sites": [["Pt", "3a", 0, 0, 0], ["Pt", "3b", 0, 0, 0.5], ["O", "6c", 0, 0, 0.1291], ["O", "6c", 0, 0, 0.2955]], "relaxed_in": "r²SCAN+rVV10", "starting_structure": "a calculated one from the Alexandria database"}, "ground_state": {"method": "r²SCAN+rVV10", "program": "dft", "energy_above_hull_meV_per_atom": 74, "magnetic_order": "none"}, "notes_on_the_results": {"notes": ["Every transition is moved up by 1.31 eV, which makes the least direct gap 3.64 eV, as in HSE06. The band gap in HSE06 is 3.05 eV, and without phonons nothing is absorbed between the two.", "The transition across r²SCAN+rVV10's least direct gap, at a point near k = (0, 0.27, 0.17), is weak: its Kane energy 2|p|²/m is 0.20 eV, as a mean over polarisations (0.08 across c and 0.45 along c). The first transition at that point whose mean Kane energy is 1 eV or more lies 2.19 eV higher.", "The polarisations' onsets lie close together: their spread, from where one reaches 1 per μm to where all do, is 0.02 eV.", "Up to 11 eV, the mean ε₂, smoothed by 0.1 eV, has 5 peaks, of which the lowest in energy and the most prominent are 9.0 at 4.2 eV, 9.2 at 4.9 eV, 14 at 6.3 eV and 7.6 at 9.0 eV.", "Sunlight (AM1.5G) offers 1.6 mA/cm² above the band gap of 3.05 eV, of which a film 500 nm thick on a mirror, with no reflection at its front, absorbs 0.2 by direct transitions. With only the radiative loss of a perfect absorber with that gap, a film's efficiency would be 0.6%. With so indirect a gap a real film also absorbs with a phonon's help, as silicon does, and could be far more efficient.", "Spin–orbit coupling, which is left out, narrows the least direct gap by 0.06 eV, and may move the onsets by as much.", "The remaining notes are on the crystal's structure and ground state.", "The crystal lies 74 meV per atom above another structure of this formula, a measured one (COD 1530633) in space group Pnnm."]}, "run_times": {"this_property": ["HSE06 single point with band energies (6 atoms, 169 k-points, bands at 8 k-points): 11 s on 16 vCPUs (Intel Xeon).", "r²SCAN+rVV10 single point with independent-particle optics (6 atoms, 338 k-points, 169-point k-mesh for the optics, 57 bands, k·p interpolation between the k-points): 18 s on 4 vCPUs (AMD EPYC).", "r²SCAN+rVV10 single point with independent-particle optics (6 atoms, 338 k-points, 1 k-point for the optics, 19 empty bands): 10 s on 4 vCPUs (AMD EPYC).", "Together these used 4.8 vCPU-minutes."]}}